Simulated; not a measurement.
{"formula": "C14H28N2O4", "space_group": "P-1", "property": "band gap", "method": {"name": "HSE06, without phonons or spin–orbit coupling, but for the values that name the coupling", "program": "dft", "known_error": "In our tests on crystals of molecules or rare-gas atoms, HSE06's gap was 2 to 4.6 eV narrower than our G₀W₀'s and 3.8 narrower than one measured band gap, though 0.3 above one edge of absorption."}, "notes": ["Coordinates of k are in the reciprocal axes of the conventional cell."], "values": {"band_gap_eV": 4.01, "gap_type": "indirect, but nearly direct", "valence_top_at": "Γ", "conduction_bottom_at": "zone-boundary point k = (0.5, 0, −0.5)", "least_direct_gap_eV": 4.02, "least_direct_gap_at": "zone-boundary point k = (0.5, 0, −0.5)", "band_gap_with_spin_orbit_eV": 4.01}, "structure": {"cell": {"a": 5.483, "b": 7.196, "c": 10.321, "alpha": 94.74, "beta": 100.52, "gamma": 105.95}, "sites": [["C", "2i", 0.0548, 0.2361, 0.1013], ["C", "2i", 0.0657, 0.9317, 0.9813], ["C", "2i", 0.0806, 0.6222, 0.86], ["C", "2i", 0.2283, 0.8567, 0.5844], ["C", "2i", 0.2818, 0.1771, 0.7228], ["C", "2i", 0.3441, 0.6909, 0.5591], ["C", "2i", 0.3992, 0.0133, 0.6979], ["H", "2i", 0.0361, 0.7977, 0.607], ["H", "2i", 0.0973, 0.1253, 0.7533], ["H", "2i", 0.1968, 0.9242, 0.4939], ["H", "2i", 0.2459, 0.246, 0.6338], ["H", "2i", 0.2616, 0.2723, 0.1429], ["H", "2i", 0.2734, 0.9686, 0.0219], ["H", "2i", 0.2301, 0.5893, 0.4705], ["H", "2i", 0.3592, 0.6118, 0.1978], ["H", "2i", 0.3519, 0.6104, 0.6443], ["H", "2i", 0.3852, 0.4475, 0.8474], ["H", "2i", 0.4092, 0.9254, 0.3246], ["H", "2i", 0.4296, 0.9459, 0.7885], ["H", "2i", 0.4574, 0.2524, 0.4552], ["H", "2i", 0.4954, 0.7166, 0.0812], ["O", "2i", 0.0535, 0.5323, 0.2161], ["O", "2i", 0.3239, 0.6628, 0.9043], ["N", "2i", 0.4602, 0.3315, 0.8284]], "relaxed_in": "r²SCAN+rVV10", "starting_structure": "a measured one from the Crystallography Open Database"}, "ground_state": {"method": "r²SCAN+rVV10", "program": "dft", "energy_above_hull_meV_per_atom": 91, "band_gap_eV": 3.17, "magnetic_order": "none"}, "notes_on_the_results": {"notes": ["Spin–orbit coupling doesn't change the gap in r²SCAN on this structure, and so is taken not to change HSE06's.", "The remaining notes are on the crystal's structure and ground state.", "Its volume ends 8% smaller than in the measured structure from which it began. The calculation leaves out thermal and zero-point expansion."]}, "run_times": {"this_property": ["HSE06 single point with band energies (48 atoms, 18 k-points, bands at 6 k-points): 13 s on 16 vCPUs (AMD EPYC).", "r²SCAN single point, 2 runs (48 atoms): 4 s (24 k-points) and 11 s (112 k-points) on 16 vCPUs (AMD EPYC).", "r²SCAN single point with band energies, 2 runs (48 atoms, 24 k-points): 6 s (bands at 31 k-points) and 9 s (bands at 108 k-points) on 16 vCPUs (AMD EPYC).", "r²SCAN+SOC single point with band energies (48 atoms, 24 k-points, with a search for the band edges over many further k-points): 13 s on 16 vCPUs (AMD EPYC).", "Together these used 15 vCPU-minutes.", "Of these, the runs added for a study of the band edges with spin–orbit coupling (methods run: r²SCAN, r²SCAN+SOC) used 11 vCPU-minutes.", "A calculation may also rest on runs that weren't added for it."]}}